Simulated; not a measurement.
{"conductor": "NiAl (CsCl type)", "grain_boundary": "asymmetric 52.2° boundary (3 -4 0)/(2 -11 10) (Σ75)", "guest": "Ni in place of Al", "series": ["Ni in place of Al at the asymmetric 52.2° boundary (3 -4 0)/(2 -11 10) (Σ75) of NiAl (CsCl type)", "1.63 guests per nm² at the asymmetric 52.2° boundary (3 -4 0)/(2 -11 10) (Σ75) of NiAl (CsCl type)"], "method_of_the_energies": "Plane-wave PAW DFT in our DFT code, at 0 K, without vibrations or spin–orbit coupling. The periodic cell has 310 atoms, and two boundaries about 15 Å apart, which an inversion makes alike. r²SCAN relaxed its atoms (to 0.015 eV/Å, on a coarser mesh, and without the program's test for saddles) and its third vector. The energies are single points on a mesh of 18 k-points in the whole zone, in a single layer along the normal, with a Gaussian smearing of 0.15 eV extrapolated to none, and with the search for lower electronic states on. Those in PBEsol and RPBE are on r²SCAN's structures, scaled evenly to each method's own bulk volume. The plane waves fade out smoothly around 480 eV in r²SCAN, 450 eV in PBEsol and 450 eV in RPBE. The segregation energy is the mean cost of moving a guest to the boundary from the perfect crystal, so a negative one favours the boundary. In the perfect crystal the guest is the same antisite, which needn't be the way in which the crystal takes up that excess. That cell is fixed, and has 144 sites and 84 k-points. Any of the host's formula units that are gained or lost count at the bulk's energy. The clean boundary has the same cutoffs and k-points.", "method_of_the_resistance": "Landauer transmission at zero bias between two semi-infinite perfect crystals, from plane-wave PAW DFT in our DFT code, in r²SCAN, PBEsol and LAK (the meta-GGA of Lebeda, Aschebrock and Kümmel), all on one structure. The junction's potential comes from a slab of 470 atoms, with about 15 Å or more of each crystal, k-points that span 38 Å or more, a Gaussian smearing of 0.1 eV and no search for lower electronic states. Each crystal's potential comes from a bulk run of its own. The plane waves fade out smoothly around 480 eV in r²SCAN, 360 eV in PBEsol and 570 eV in LAK. The conductance per area, G, is averaged over the electrons' energies at 300 K, with the atoms at rest, and is summed over 50 inequivalent k-points in r²SCAN, on a fixed mesh of 12×8. With G₁ and G₂ the perfect crystals' ballistic conductances, the specific resistance is 1/G − (1/G₁ + 1/G₂)/2, a formula that takes the arriving electrons' directions to be randomised. 1 fΩ m² is 10⁻¹⁵ Ω m². The junction is one boundary of the periodic cell, cut midway to the next on each side, and not relaxed again. The program's second, refined self-consistent run was left out.", "structure_found_by": "The clean boundary is the lowest that r²SCAN relaxed after a search on learned potentials. Each of its repeats was given 2 guests. 4 independent searches, and one more from their best, made 16,293 trials on the learned NEP89 and PET-MAD-XS, many with annealing, that varied the guests' places and the host's atoms. The learned PET-MAD ranked the best, and another learned potential annealed the lowest again. r²SCAN relaxed 19 candidates, and this is the lowest that ended soundly, as the relaxation's mesh ranked them. No larger repeat was tried, and the search kept the boundary to a layer about 10 Å thick. The host could rebuild, so the added resistance includes any change of the host's own form, and the segregation energy any gain that the clean boundary's search had missed. A guest here is one more Ni atom and one Al atom fewer, on no fixed site.", "tests": "For three lone O and C atoms at such boundaries in Ru and Cu, finer meshes at the boundary changed the segregation energy by at most 0.025 eV (2.5%). A finer sum over k-points, with 15 Å of each crystal in place of 11, changed the added resistance by at most 3% of itself. Thicker grains weren't tested with a guest. Without one, grains about 1.7 times as thick changed the resistance by 7% in MoSi2, by 4% in Cu and by under 2% in seven other conductors. On 15 ordered grain boundaries in 11 conductors, 25 Å of each crystal in the slab changed the resistance by at most 0.5%. As a second code, SIESTA with TBtrans repeated 21 of our smaller general boundaries and faults in PBEsol, on the same structures and by the same formula. Of those, 9 had guests, and all were drawn at random. Our DFT code's whole resistance differed from SIESTA's by a median 0.9%, and by at most 19%.", "lab_check": "We found no usable measurement of what a known amount of an impurity adds to a boundary's resistance. On elemental metals' clean boundaries this method missed its lab check, as in earlier studies, since real polycrystals resisted up to several times as much. These energies haven't been compared with measurements.", "geometry": {"chosen": "At random, from the boundaries with unlike planes on the two sides that fit a small periodic cell, are turned by over 15° and lie over 10° from a symmetric one, leaving out those near Σ3 to Σ11. It stands for a general boundary, but isn't a draw from a real film's.", "lower grain": {"plane": "(3 -4 0)", "along_x": "[0 0 -1]"}, "upper grain": {"plane": "(2 -11 10)", "along_x": "[-1 -2 -2]"}, "disorientation_deg": 52.2, "that_smallest_equivalent_rotation's_axis_from_the_boundary's_normal_deg": 90, "sigma": 75, "largest_strain_of_either_grain_in_the_plane_percent": 0.0, "r²SCAN_lattice_constants_A": [2.864, 2.864, 2.864]}, "doubts": ["The added resistance includes any change of the host's own form, which wasn't told apart from the guests' effect.", "Some of these results are doubtful; see the notes after them."], "guests_per_nm2": 1.63, "Ni_atoms_beyond_the_formula's_per_nm2": 3.3, "segregation_energy_eV": {"r²SCAN": -0.83, "PBEsol": -0.81, "RPBE": -0.74}, "resistance": {"r²SCAN": {"specific_resistance_fOhm_m2": 0.746, "conductance_per_fOhm_m2": 0.5827, "perfect_crystal's_ballistic_conductance_per_fOhm_m2": {"lower grain": 1.03, "upper grain": 1.04}, "percent_of_channels_reflected": {"lower grain": 43.2, "upper grain": 43.7}, "percent_that_must_reflect_for_want_of_a_channel_at_the_same_wavevector_of_this_cell": {"lower grain": 4.0, "upper grain": 4.0}, "change_in_the_resistance_on_every_other_k_point_percent": 1.3}, "PBEsol": {"specific_resistance_fOhm_m2": 0.709, "conductance_per_fOhm_m2": 0.5965, "perfect_crystal's_ballistic_conductance_per_fOhm_m2": {"lower grain": 1.03, "upper grain": 1.04}, "percent_of_channels_reflected": {"lower grain": 42.1, "upper grain": 42.5}, "percent_that_must_reflect_for_want_of_a_channel_at_the_same_wavevector_of_this_cell": {"lower grain": 3.0, "upper grain": 4.0}, "change_in_the_resistance_on_every_other_k_point_percent": 1.2}, "LAK": {"specific_resistance_fOhm_m2": 0.806, "conductance_per_fOhm_m2": 0.5628, "perfect_crystal's_ballistic_conductance_per_fOhm_m2": {"lower grain": 1.02, "upper grain": 1.04}, "percent_of_channels_reflected": {"lower grain": 45.0, "upper grain": 45.6}, "percent_that_must_reflect_for_want_of_a_channel_at_the_same_wavevector_of_this_cell": {"lower grain": 4.0, "upper grain": 5.0}, "change_in_the_resistance_on_every_other_k_point_percent": 1.5}}, "its_range_across_methods_as_percent_of_their_mean": 12.8, "resistivity_that_one_such_boundary_across_a_line_every_10_nm_would_add_uOhm_cm": {"r²SCAN": 7.46, "PBEsol": 7.09, "LAK": 8.06}, "the_clean_boundary": {"r²SCAN_energy_J_m2": 1.31, "specific_resistance_fOhm_m2": {"r²SCAN": 0.72, "PBEsol": 0.686, "LAK": 0.775}}, "added_resistance": {"fOhm_m2": {"r²SCAN": 0.026, "PBEsol": 0.023, "LAK": 0.031}, "as_percent_of_the_clean": {"r²SCAN": 3.6, "PBEsol": 3.4, "LAK": 4.0}, "agreement": "Every method has the resistance rise.", "fOhm_m2_on_every_other_k_point": {"r²SCAN": 0.032, "PBEsol": 0.029, "LAK": 0.037}}, "the_boundary": {"about": "In r²SCAN, against the perfect crystal with as many atoms, so that the excess volume and the changes in pairs include the change of composition. An atom is disturbed if its dozen or so nearest neighbours lie, as a root mean square, over 0.25 Å from their places on either side, where one of the wrong element counts as missing. A guest's neighbours reach to 1.25 times its shortest bond to another element, allowing for the atoms' sizes.", "the_guest_in_the_bulk": {"sort": "in an atom's place", "neighbours_A": [["Ni", 2.5], ["Ni", 2.5], ["Ni", 2.5], ["Ni", 2.5], ["Ni", 2.5], ["Ni", 2.5], ["Ni", 2.5], ["Ni", 2.5], ["Al", 2.8], ["Al", 2.8], ["Al", 2.8], ["Al", 2.8], ["Al", 2.8], ["Al", 2.8]], "Voronoi_volume_A3": 11.7}, "with_the_guests": {"repeat's_area_A2": 123.0, "excess_volume_A3_per_A2": 0.2, "disturbed_atoms_per_nm2": 53.7, "thickness_of_their_layer_A": 6.6, "change_in_pairs_within_2.67_A_per_nm2": {"Al–Al": 3.3, "Al–Ni": -34.1, "Ni–Ni": 27.6}, "shortest_distances_A": {"Al–Al": {"here": 2.59, "in_the_bulk": 2.86}, "Al–Ni": {"here": 2.26, "in_the_bulk": 2.48}, "Ni–Ni": {"here": 2.39, "in_the_bulk": 2.86}}, "roomiest_hole's_distance_to_its_atoms_A": {"here": 2.05, "in_the_bulk": 1.6}}, "clean": {"repeat's_area_A2": 123.0, "excess_volume_A3_per_A2": 0.28, "disturbed_atoms_per_nm2": 44.7, "thickness_of_their_layer_A": 6.8, "change_in_pairs_within_2.67_A_per_nm2": {"Al–Al": 7.3, "Al–Ni": -33.3, "Ni–Ni": 17.1}, "shortest_distances_A": {"Al–Al": {"here": 2.61, "in_the_bulk": 2.86}, "Al–Ni": {"here": 2.27, "in_the_bulk": 2.48}, "Ni–Ni": {"here": 2.38, "in_the_bulk": 2.86}}, "roomiest_hole's_distance_to_its_atoms_A": {"here": 2.07, "in_the_bulk": 1.6}}}, "structure": {"repeat_in_the_plane_A": [[8.5913, 0.0, 0.0], [-2.8638, 14.3188, 0.0]], "lower_crystal": {"fills_the_heights_below_A": -0.143, "vectors_A": [[-2.8638, 0.0, 0.0], [0.0, -14.3188, 0.0], [0.0, -4.0093, 0.5728]], "atoms_A": [["Ni", 4.296, 12.314, 0.286], ["Al", 2.864, 14.319, 0.0]]}, "atoms_between_A": [["Al", 5.734, -0.002, -0.006], ["Al", 0.0, 0.0, 0.0], ["Al", 2.857, 0.002, 0.006], ["Ni", 4.301, 12.3, 0.127], ["Ni", -1.427, 12.306, 0.138], ["Ni", 1.43, 12.305, 0.143], ["Al", 2.859, 10.3, 0.452], ["Al", 5.737, 10.302, 0.458], ["Al", 0.005, 10.302, 0.463], ["Ni", -1.427, 8.301, 0.827], ["Ni", 1.432, 8.287, 0.836], ["Ni", 4.29, 8.3, 0.839], ["Al", 0.0, 6.299, 1.163], ["Al", 2.859, 6.298, 1.165], ["Al", 5.721, 6.304, 1.166], ["Ni", 7.152, 4.313, 1.536], ["Ni", 1.427, 4.291, 1.537], ["Ni", 4.294, 4.306, 1.547], ["Al", 2.868, 2.313, 1.865], ["Al", 5.726, 2.318, 1.87], ["Al", -0.007, 2.313, 1.873], ["Ni", 4.313, 0.296, 2.006], ["Ni", 1.423, 0.293, 2.033], ["Ni", 7.164, 0.287, 2.034], ["Al", 5.733, 12.588, 2.16], ["Al", 2.874, 12.597, 2.163], ["Al", 0.006, 12.6, 2.175], ["Ni", 4.294, 10.576, 2.413], ["Ni", 1.441, 10.597, 2.44], ["Ni", -1.425, 10.581, 2.454], ["Al", 5.715, 8.595, 2.821], ["Al", 0.003, 8.601, 2.83], ["Al", 2.863, 8.594, 2.833], ["Ni", 7.157, 6.622, 3.132], ["Ni", 1.421, 6.594, 3.149], ["Ni", 4.278, 6.594, 3.155], ["Al", -0.025, 4.602, 3.535], ["Al", 2.852, 4.596, 3.54], ["Al", 5.735, 4.598, 3.542], ["Ni", 1.448, 2.615, 3.95], ["Ni", 7.159, 2.636, 3.953], ["Ni", 4.273, 2.628, 3.975], ["Al", 2.868, 0.606, 4.018], ["Al", 5.763, 0.634, 4.058], ["Al", -0.009, 0.61, 4.076], ["Ni", 4.317, 12.889, 4.142], ["Ni", 1.471, 12.939, 4.155], ["Ni", -1.443, 12.901, 4.158], ["Al", 2.87, 10.887, 4.399], ["Al", 5.721, 10.871, 4.4], ["Al", 0.045, 10.892, 4.409], ["Ni", -1.476, 8.878, 4.842], ["Ni", 1.448, 8.912, 4.858], ["Ni", 4.299, 8.873, 4.892], ["Al", 5.686, 6.877, 5.114], ["Al", -0.008, 6.89, 5.126], ["Al", 2.833, 6.916, 5.144], ["Ni", 1.385, 4.899, 5.5], ["Ni", 4.295, 4.896, 5.504], ["Ni", 7.134, 4.88, 5.623], ["Al", 0.027, 2.935, 5.96], ["Al", 5.699, 2.902, 5.993], ["Ni", 4.303, 0.816, 6.009], ["Ni", 1.439, 0.837, 6.048], ["Al", 2.842, 2.85, 6.117], ["Al", -0.003, 13.177, 6.127], ["Al", 2.974, 13.245, 6.152], ["Ni", 7.245, 0.991, 6.192], ["Al", 5.75, 13.125, 6.211], ["Ni", -1.369, 11.156, 6.255], ["Ni", 4.267, 11.151, 6.275], ["Ni", 1.515, 11.221, 6.383], ["Al", -0.043, 9.175, 6.797], ["Al", 2.836, 9.263, 6.925], ["Ni", 7.101, 7.185, 6.966], ["Al", 5.687, 9.243, 7.021], ["Ni", 4.259, 7.213, 7.088], ["Ni", 1.355, 7.303, 7.11], ["Al", 2.778, 5.33, 7.351], ["Al", -0.045, 5.138, 7.65], ["Al", 5.776, 5.328, 7.703], ["Ni", 1.391, 13.287, 8.001], ["Ni", 7.073, 3.086, 8.048], ["Ni", -1.326, 13.461, 8.119], ["Al", 5.592, 0.968, 8.136], ["Ni", 5.803, 11.439, 8.169], ["Ni", 3.011, 1.233, 8.217], ["Ni", 4.647, 13.817, 8.217], ["Al", -0.044, 11.326, 8.235], ["Al", 0.467, 1.448, 8.237], ["Al", 3.216, 11.765, 8.312], ["Ni", 1.722, 3.556, 8.528], ["Al", 4.272, 3.281, 8.669], ["Ni", 1.072, 9.142, 9.048], ["Al", -0.673, 7.388, 9.127], ["Ni", 5.544, 7.726, 9.13], ["Al", 3.084, 7.89, 9.221], ["Ni", 3.991, 5.643, 9.237], ["Ni", 1.393, 6.177, 9.256], ["Ni", 4.09, 10.086, 9.634], ["Al", 6.554, 9.792, 9.653], ["Ni", 1.587, 11.32, 9.958], ["Al", 5.263, 12.529, 10.108], ["Ni", 2.913, 13.432, 10.11], ["Al", 0.508, 13.818, 10.113], ["Ni", -1.04, 11.94, 10.169], ["Al", 7.283, 0.912, 10.299], ["Ni", 1.025, 0.189, 10.319], ["Ni", 4.86, 1.578, 10.451], ["Ni", 0.141, 2.825, 10.458], ["Al", 2.503, 2.135, 10.472], ["Al", 6.426, 3.55, 10.473], ["Al", 1.757, 4.669, 10.903], ["Ni", -0.592, 5.461, 10.946], ["Al", 5.596, 6.099, 10.989], ["Ni", 4.087, 4.047, 11.018], ["Al", 0.869, 7.457, 11.239], ["Ni", 3.169, 6.643, 11.31], ["Ni", -1.541, 8.064, 11.333], ["Ni", 2.336, 9.356, 11.361], ["Al", 4.666, 8.667, 11.421], ["Al", -0.071, 10.153, 11.484], ["Al", 3.399, 11.537, 11.724], ["Ni", 5.869, 10.842, 11.806], ["Ni", 1.01, 12.355, 12.056], ["Ni", 4.833, 13.586, 12.212], ["Al", -1.353, 12.946, 12.217], ["Al", 2.5, 14.268, 12.311], ["Ni", 2.979, 0.586, 12.377], ["Al", 0.607, 1.247, 12.451], ["Ni", 6.865, 1.95, 12.458], ["Al", 4.513, 2.501, 12.725], ["Ni", 2.15, 3.144, 12.76], ["Al", -0.215, 3.86, 12.764], ["Ni", 6.049, 4.505, 12.831], ["Al", 3.62, 5.123, 13.081], ["Ni", 1.244, 5.832, 13.102], ["Al", -1.129, 6.5, 13.147], ["Ni", 5.075, 7.11, 13.218], ["Al", 2.673, 7.882, 13.301], ["Ni", 0.271, 8.549, 13.346], ["Al", 6.483, 9.16, 13.484], ["Ni", 4.07, 9.92, 13.527], ["Al", 1.667, 10.56, 13.655], ["Ni", -0.729, 11.179, 13.798], ["Al", 5.431, 11.923, 13.974], ["Ni", 3.021, 12.592, 14.044], ["Al", 0.637, 13.255, 14.23], ["Ni", -1.775, 13.955, 14.354], ["Al", 7.315, 0.3, 14.396], ["Ni", 4.937, 0.908, 14.571], ["Al", 2.562, 1.573, 14.624], ["Ni", 0.223, 2.297, 14.648], ["Al", 6.416, 2.91, 14.74], ["Ni", 4.02, 3.538, 14.895], ["Al", 1.637, 4.275, 14.936], ["Ni", -0.735, 4.919, 15.0]], "upper_crystal": {"fills_the_heights_above_A": 15.047, "vectors_A": [[-8.5913, 0.0, 0.0], [2.8638, -14.3188, 0.0], [3.8184, 1.3364, 0.1909]], "atoms_A": [["Ni", -0.735, 4.919, 15.0], ["Al", -3.122, 5.587, 15.095]]}}, "notes_on_the_results": {"doubts": ["Atoms in the middle between the two boundaries lie up to 0.2 Å from the crystal's sites, so the junction is strained where it meets the perfect crystals, and a longer cell may give other values.", "In r²SCAN, PBEsol and LAK: a crystal's potential in the slab strays from its bulk's by over 0.15 eV somewhere, so the slab may be too short."]}, "run_times": ["search for the boundary's low forms, on the learned potentials NEP89, PET-MAD-XS and PET-MAD, 5 runs: 7,911 to 7,966 s each on 32 vCPUs (AMD EPYC).", "anneals by molecular dynamics, and relaxations with a learned potential, and not DFT, 3 runs (306 to 314 atoms): 326 to 372 s each on one shared H100.", "r²SCAN relaxation of a form of the boundary, in our DFT code, 19 runs (306 to 314 atoms): 166 to 551 s each on 16 vCPUs (AMD EPYC, AMD EPYC 9755, AMD EPYC 9R45, Intel Xeon, Intel Xeon 6975P-C, Intel Xeon Platinum 8375C).", "r²SCAN relaxation of the guest in the perfect crystal, in our DFT code (144 atoms): 11 s on one H200.", "r²SCAN single point of the perfect supercell, in our DFT code, 2 runs (144 atoms): 7 to 46 s each on one H200.", "r²SCAN single point of the guest in the perfect crystal, in our DFT code (144 atoms): 65 s on one H200.", "PBEsol relaxation of the bulk, in our DFT code (2 atoms): 6 s on 16 vCPUs (AMD EPYC).", "PBEsol single point of the guest in the perfect crystal, in our DFT code (144 atoms): 34 s on one H200.", "PBEsol single point of the perfect supercell, in our DFT code (144 atoms): 32 s on one H200.", "RPBE relaxation of the bulk, in our DFT code (2 atoms): 6 s on 16 vCPUs (AMD EPYC).", "RPBE single point of the guest in the perfect crystal, in our DFT code (144 atoms): 36 s on one H200.", "RPBE single point of the perfect supercell, in our DFT code (144 atoms): 28 s on one H100.", "r²SCAN single point of the bicrystal with its guests, in our DFT code (310 atoms): 78 s on one H100.", "r²SCAN single points of the grains' perfect crystals, in our DFT code (2 atoms): 12 s on one H200.", "PBEsol single point of the bicrystal with its guests, in our DFT code (310 atoms): 32 s on one H100.", "PBEsol single points of the grains' perfect crystals, in our DFT code (2 atoms): 15 s on one H100.", "RPBE single point of the bicrystal with its guests, in our DFT code (310 atoms): 38 s on one H100.", "RPBE single points of the grains' perfect crystals, in our DFT code (2 atoms): 15 s on one H200.", "r²SCAN single point of the bicrystal, in our DFT code (310 atoms): 66 s on one H200.", "PBEsol single point of the bicrystal, in our DFT code (310 atoms): 28 s on one H200.", "RPBE single point of the bicrystal, in our DFT code (310 atoms): 32 s on one H200.", "r²SCAN transmission in our DFT code (470 atoms): 295 s on one H100.", "PBEsol transmission in our DFT code (470 atoms): 261 s on one H100.", "LAK transmission in our DFT code (470 atoms): 740 s on one H100.", "r²SCAN transmission in our DFT code (470 atoms): 300 s on one H200.", "PBEsol transmission in our DFT code (470 atoms): 233 s on one H200.", "LAK transmission in our DFT code (470 atoms): 361 s on one H200."]}